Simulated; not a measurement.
{"formula": "Mo4FeB3", "space_group": "I4/mcm", "property": "plasma frequency and Fermi velocity", "method": {"name": "r²SCAN", "program": "The DFT code and BoltzTraP2 26.3.1", "known_error": "In our tests on 28 metals, its plasma frequencies missed the measured ones by 13% in the median and were mostly too high, most of all in the magnets Fe and FeSn, at 1.7 and 2.6 times the measured."}, "notes": ["BoltzTraP2 interpolated the bands from 1767 irreducible k-points. The sums over the Fermi surface are at 300 K, without spin–orbit coupling. The plasma frequency is Drude's, unscreened. All electrons are taken to have one mean free path λ, which isn't calculated. Correlations that make electrons heavier are left out.", "These are the figures of the magnetic order that is given, and can change much with that order.", "The remaining notes are on the crystal's structure and ground state.", "r²SCAN puts the magnetic metals Cr, Fe and Co too low in energy beside many of their compounds, so one that has been made can seem unstable, most of all where that element is among its competing phases.", "A non-collinear magnetic order, of which none was calculated, may be lower.", "r²SCAN can give a metal moments that are too large, or that the real one lacks, and can choose the wrong order."], "structure": {"cell": {"a": 5.698, "c": 10.97}, "sites": [["Mo", "16l", 0.1736, 0.6736, 0.144], ["Fe", "4c", 0, 0, 0], ["B", "4a", 0, 0, 0.25], ["B", "8h", 0.3829, 0.8829, 0]], "relaxed_in": "r²SCAN", "starting_structure": "a calculated one, made by putting other elements into a structure from the Materials Project or the Crystallography Open Database and relaxing it with the learned potential PET-OMat"}, "values": {"plasma_frequency_eV": 3.07, "rms_fermi_velocity_1e5_m_per_s": 2.97, "resistivity_times_mean_free_path_1e-16_ohm_m2": 16.5, "lowest_plasma_frequency_eV": 2.87, "highest_plasma_frequency_eV": 3.16, "resistivity_times_mean_free_path_along_best_axis_1e-16_ohm_m2": 15.6, "resistivity_times_mean_free_path_along_worst_axis_1e-16_ohm_m2": 18.5}, "ground_state": {"method": "r²SCAN", "program": "dft", "energy_above_hull_meV_per_atom": 24, "magnetic_order": "antiferromagnetic"}, "notes_on_the_results": {"notes": ["The plasma frequency is 3.16 eV in the ab plane and 2.87 along c, with a root mean square of 3.07. On their own k-mesh, these sums have 0.45 states per eV and atom at the Fermi level.", "The resistivity times λ is 15.6 × 10⁻¹⁶ Ω m² in the ab plane and 18.5 along c, with a harmonic mean of 16.5."]}, "run_times": {"this_property": ["r²SCAN single point with band energies, 16 runs (32 atoms, 288 k-points, spin-polarised): from 80 s (bands at 42 k-points) to 3.1 min (bands at 320 k-points) on 16 vCPUs (AMD EPYC), summing to 35 min.", "BoltzTraP2, band interpolation and Boltzmann transport, 5 runs (32 atoms, 28 bands): from 4 s (42 irreducible k-points) to 19 s (1,767 irreducible k-points) on 4 vCPUs (AMD EPYC), summing to 40 s.", "Together these used 9.3 vCPU-hours."]}}